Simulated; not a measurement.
{"formula": "Nb2Pd2Pt", "space_group": "Immm", "property": "electric field gradients and quadrupole couplings", "method": {"name": "r²SCAN", "program": "our DFT code", "known_error": "These runs use's own PAW data, which differ from the ground state's."}, "notes": ["The gradients are for atoms at rest. Vzz is the tensor's principal value of largest size. A coupling is the size of eQVzz/h, for the isotope's tabulated quadrupole moment Q (Stone, IAEA, INDC(NDS)-0833, 2021).", "Spin–orbit coupling is left out, which can move the gradients at and beside Pt. In our tests it moved some heavy elements' by next to nothing, and Bi's in Bi₂Se₃ by over half.", "We haven't compared a gradient at Pt with measurement, so the known error doesn't cover it."], "caution": "Some of these results are doubtful; see the notes after them.", "structure": {"cell": {"a": 2.784, "b": 4.005, "c": 14.217}, "sites": [["Nb", "4i", 0, 0, 0.3949], ["Pd", "4i", 0, 0, 0.2007], ["Pt", "2a", 0, 0, 0]], "relaxed_in": "r²SCAN", "starting_structure": "a calculated one from the Alexandria database"}, "values": {"sites": {"Nb": {"Vzz_1e21_V_per_m2": 2.03, "asymmetry": 0.56, "isotope": "93Nb", "quadrupole_coupling_size_MHz": 15.7, "highest_NQR_line_MHz": 2.55}, "Pd": {"Vzz_1e21_V_per_m2": -3.81, "asymmetry": 0.42, "isotope": "105Pd", "quadrupole_coupling_size_MHz": 60.7, "highest_NQR_line_MHz": 17.6}, "Pt": {"Vzz_1e21_V_per_m2": -8.08, "asymmetry": 0.05, "Vzz_axis": "along b"}}}, "ground_state": {"method": "r²SCAN", "program": "our DFT code", "energy_above_hull_meV_per_atom": 30, "magnetic_order": "none"}, "notes_on_the_results": {"notes": ["By Löwdin's projections in our DFT code, Pt's d orbitals hold 8.82 electrons, and dxy + dx²−y² − (dxz + dyz)/2 − dz² is +0.04, with z along the axis of Vzz. These counts move charge from anions to cations, so they compare only between sites with like neighbours, and to about 0.03 electron. A positive imbalance makes Vzz more positive, but uneven p orbitals, which aren't counted, often outweigh it.", "The gradient at Pd and Pt is what is left of large parts that cancel. In our repeats of gradients over 0.3 × 10²¹ V/m² that passed our other checks, our DFT code's and VASP's sizes differed by over a quarter at 3 of 36 sites of Pd.", "At Nb and Pd, a coarser mesh of k-points may change the gradient by up to a quarter, or by 0.04 × 10²¹ V/m² where it is small."]}, "run_times": {"this_property": ["Our DFT code, r²SCAN single point with electric field gradients (5 atoms, 5,145 k-points): 2.5 min on 4 vCPUs (Intel Xeon).", "Our DFT code, r²SCAN single point with electric field gradients on a coarser k-mesh as a check (5 atoms, 2,592 k-points): 22 s on 4 vCPUs (Intel Xeon).", "Our DFT code, r²SCAN single point (5 atoms, 1,200 k-points): 19 s on 4 vCPUs (AMD EPYC).", "Together these used 13 vCPU-minutes."]}}